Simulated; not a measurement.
{"formula": "Cu2GeO3", "space_group": "Cc", "property": "piezoelectric response", "method": {"name": "r²SCAN, from the Berry phases and stresses of strained cells, the Born charges and the vibrations at Γ, at 0 K", "program": "dft", "known_error": "In our tests of r²SCAN on three crystals like wurtzite, d₃₃ was 2 to 20% from the measured one, and a soft crystal's coefficients, or those whose electrons' and atoms' parts largely cancel, can be much further off."}, "notes": ["The coefficients are the independent ones of one domain, in Voigt's notation, with x along a and y in the plane of a and b. e is for a held strain, and d for a free crystal.", "The remaining notes are on the crystal's structure and ground state.", "r²SCAN binds monovalent Cu in oxides too weakly against divalent Cu and the metal, by about 0.1 eV for each Cu atom in our test against measurement. So it makes Cu₂O unstable against CuO and Cu, though the real one is stable.", "r²SCAN puts Cu's and Ag's filled d levels too high, so such a compound's gap is typically 0.8 to 1.5 eV too narrow, and can close."], "caution": "The crystal's structure or ground state is in some doubt; see the notes after the results.", "values": {"largest_longitudinal_e_C_per_m2": 0.66, "largest_longitudinal_d_pC_per_N": 14.2, "largest_shear_d_pC_per_N": 20.8, "size_of_hydrostatic_d_pC_per_N": 7.3, "largest_longitudinal_g_mV_m_per_N": 141, "largest_thickness_coupling_k2_percent": 5.5, "largest_shear_thickness_coupling_k2_percent": 5.4, "largest_clamped_film_e31f_C_per_m2": 0.59, "largest_harvesting_figure_GPa": 3.5, "e_C_per_m2": {"e11": 0.6, "e12": 0.3, "e13": 0.33, "e15": -0.17, "e24": -0.41, "e26": 0.01, "e31": 0.02, "e32": 0.11, "e33": 0.26, "e35": 0.21}, "d_pC_per_N": {"d11": 12.2, "d12": -3.3, "d13": -1.6, "d15": -8.3, "d24": -18.2, "d26": -10.1, "d31": -3.6, "d32": 1.3, "d33": 2.5, "d35": 7.5}, "elastic_constants_GPa": {"C11": 80.3, "C12": 61.2, "C13": 73.0, "C22": 95.6, "C23": 91.5, "C33": 174, "C44": 32.1, "C55": 32.8, "C66": 29.4, "C15": 7.2, "C25": -2.7, "C35": -3.2, "C46": -17.0}}, "structure": {"cell": {"a": 5.486, "b": 10.647, "c": 5.364, "beta": 107.81}, "sites": [["Cu", "4a", 0, 0.1282, 0], ["Cu", "4a", 0.1721, 0.197, 0.6086], ["Ge", "4a", 0.556, 0.0827, 0.4561], ["O", "4a", 0.1832, 0.4618, 0.2957], ["O", "4a", 0.2072, 0.2769, 0.9268], ["O", "4a", 0.2228, 0.0807, 0.3657]], "relaxed_in": "r²SCAN", "starting_structure": "a calculated one from the Open Quantum Materials Database"}, "ground_state": {"method": "r²SCAN", "program": "dft", "energy_above_hull_meV_per_atom": 182, "magnetic_order": "none"}, "notes_on_the_results": {"notes": ["The longitudinal e is largest in size along (x, y, z) = (−0.94, 0.00, 0.33), at −0.66 C/m². Of that, −0.19 comes from the electrons with the atoms held, and −0.47 from the atoms' shifts, to which the vibration at 310 cm⁻¹ (83% O, by kinetic energy) gives −0.46.", "A plate's most nearly longitudinal thickness vibration has a coupling k² of up to 5.5%, with the plate's normal along (x, y, z) = (−0.98, 0.00, 0.21). Along it, the static permittivity with the cell held is 10.6, and the stiffness against stretching is 80 GPa. A shear thickness vibration's k² is up to 5.4%, with the normal along (x, y, z) = (−0.57, 0.00, 0.82). Its motion is along (x, y, z) = (0.91, 0.00, 0.41), with an e of 0.31 C/m² in size and a stiffness at zero field of 19.7 GPa. The static permittivity along that normal is 9.8.", "In a film that its substrate holds in the plane, the transverse coefficient e₃₁,f, which is the charge on its faces for a stretch in the plane, is up to 0.59 C/m² in size, with the film's normal along (x, y, z) = (0.00, 0.87, 0.50). With that normal, e₃₁,f is +0.59 C/m² for a stretch along (x, y, z) = (0.22, −0.49, 0.85), against +0.08 for one across that. Of the +0.59, −0.20 comes from the electrons with the atoms held, and +0.79 from the atoms' shifts. The harvesting figure e₃₁,f²/ε is up to 3.5 GPa, with the normal along (x, y, z) = (0.00, 0.86, 0.52), where the film's relative permittivity is 11.1.", "In size, the largest longitudinal d is 14.2 pC/N, along (x, y, z) = (−0.95, 0.00, 0.31). The largest voltage coefficient g of a plate with electrodes on its faces, which is d over the free crystal's permittivity, both along its normal, is 141 mV m/N, along (x, y, z) = (−0.94, 0.00, 0.33). The largest shear coefficient of any cut is 20.8 pC/N in size, with the field along b, and the shear in a plane that contains the field. The hydrostatic coefficient, which is the polarisation that an equal pressure on all sides gives, is 7.3 pC/N in size.", "The remaining notes are on the crystal's structure and ground state.", "The crystal's relaxation moved far from the starting structure.", "Another structure of this formula, one built by analogy in space group P2_12_12_1, lies 12 meV per atom below the crystal."]}, "run_times": {"this_property": ["r²SCAN DFPT Γ-point phonons, permittivity and Born charges with their ground state (12 atoms, 270 k-points, further k-points of its own for the field's response): 4.3 min on 16 vCPUs (AMD EPYC).", "r²SCAN single point with Berry-phase polarisation, 9 runs (12 atoms, 9×9×9 k-mesh): 59 s to 2.0 min each on 16 vCPUs (AMD EPYC), summing to 14 min.", "Together these used 4.8 vCPU-hours."]}}